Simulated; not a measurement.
{"formula": "C18H30CdN4O6S2", "space_group": "P-1", "property": "surface energy and band edges", "of": {"face": "(1 1 1)", "termination": "2 H, with OH (out of OH2) at 0.24 Å, H (out of OH2) at 0.48 Å and C at 0.76 Å beneath it as cut"}, "method": {"name": "r²SCAN+rVV10 on a slab, with HSE06 for the band edges that are marked so", "program": "dft", "known_error": "In our tests on ten faces, ionisation energies were on average 0.4 eV off in HSE06 and 0.8 in r²SCAN, and up to 1.1 and 1.7 too low (MgO), and seven faces' affinities 0.3 and 0.4 eV off on average, and up to 0.9 and 1.2; the surface energy is untested."}, "notes": ["Layers, chains or molecules can stay where the learned potential left them, with forces under the limit, so the outer atoms' moves are unsure.", "The cut isn't flat, but goes round some atoms.", "The cut breaks only hydrogen bonds, 2.0 H···O (2.13 Å) per nm², for the two new faces together.", "The slab is bare and stoichiometric. A learned potential (PET-OMat) chose its cut and starting positions, from which r²SCAN+rVV10 relaxed it, with its middle held. A reconstruction may have been missed.", "The remaining notes are on the crystal's structure and ground state.", "The gap in r²SCAN+rVV10 is typically 20 to 30% too narrow, by our tests."], "caution": "Some of these results are doubtful; see the notes after them.", "structure": {"cell": {"a": 8.255, "b": 8.385, "c": 8.432, "alpha": 88.03, "beta": 67.4, "gamma": 91.34}, "sites": [["N", "2i", 0.1271, 0.8856, 0.7283], ["N", "2i", 0.2277, 0.188, 0.8467], ["H", "2i", 0.0316, 0.6474, 0.7632], ["H", "2i", 0.0555, 0.9066, 0.6551], ["H", "2i", 0.0727, 0.3811, 0.8456], ["H", "2i", 0.1743, 0.3909, 0.9963], ["H", "2i", 0.1411, 0.5106, 0.4102], ["H", "2i", 0.1727, 0.1919, 0.6262], ["H", "2i", 0.2471, 0.6771, 0.6061], ["H", "2i", 0.2088, 0.6863, 0.8287], ["H", "2i", 0.2382, 0.2321, 0.3515], ["H", "2i", 0.301, 0.4319, 0.7747], ["H", "2i", 0.3324, 0.1629, 0.8781], ["H", "2i", 0.3518, 0.9493, 0.5058], ["H", "2i", 0.3863, 0.9296, 0.7009], ["H", "2i", 0.3998, 0.2158, 0.5846], ["H", "2i", 0.4825, 0.1742, 0.0874], ["Cd", "1a", 0, 0, 0], ["C", "2i", 0.1556, 0.714, 0.7314], ["C", "2i", 0.1923, 0.3577, 0.8672], ["C", "2i", 0.2486, 0.4855, 0.2917], ["C", "2i", 0.2771, 0.1508, 0.6653], ["C", "2i", 0.2971, 0.9736, 0.6426], ["C", "2i", 0.305, 0.3285, 0.2586], ["C", "2i", 0.3289, 0.6084, 0.173], ["C", "2i", 0.4422, 0.296, 0.1095], ["C", "2i", 0.4711, 0.5802, 0.0154], ["O", "2i", 0.1042, 0.7937, 0.3854], ["O", "2i", 0.1987, 0.8518, 0.0764], ["O", "2i", 0.4006, 0.9031, 0.218], ["S", "2i", 0.2513, 0.8056, 0.2195]], "relaxed_in": "r²SCAN+rVV10", "starting_structure": "a measured one from the Crystallography Open Database", "slab": {"atoms": 183, "thickness_A": 16.1, "surface_cell": {"a": 9.26, "b": 11.68, "gamma": 68.1}}}, "values": {"surface_energy_J_per_m2": 0.18, "ionisation_energy_eV": 5.84, "electron_affinity_eV": 2.94, "ionisation_energy_hse06_eV": 6.54, "electron_affinity_hse06_eV": 2.63, "gap_at_face_eV": 2.91, "tensile_surface_stress_averaged_over_directions_N_per_m": 0.1, "outer_atoms_move_out_from_slab_middle_A": {"H": {"least": -0.05, "greatest": 0.3}}}, "ground_state": {"method": "r²SCAN+rVV10", "program": "dft", "energy_above_hull_meV_per_atom": 168, "magnetic_order": "none"}, "notes_on_the_results": {"notes": ["Relaxing moves H atoms by up to 1.1 Å, so the values are of a face that has rearranged, and may no longer end as it was cut.", "The remaining notes are on the crystal's structure and ground state.", "Its volume ends 5% smaller than in the measured structure from which it began. The calculation leaves out thermal and zero-point expansion."]}, "run_times": {"this_property": ["The learned potential PET-OMat, first guess at the structure, which DFT may not use (61 atoms): 32 s on 4 vCPUs (Intel Xeon).", "The learned potential PET-OMat, screening and relaxations of candidate slabs, 4 runs: from 6.3 min (at most 128 atoms, 1 face) to 18 min (at most 128 atoms, 10 faces) on 16 vCPUs (AMD EPYC), summing to 42 min.", "r²SCAN+rVV10 relaxation in a fixed cell, 6 runs (4 k-points, cell with vacuum): from 22 s (122 atoms, 9 steps) to 1.9 min (183 atoms, 8 steps) on 16 vCPUs, summing to 7.7 min.", "r²SCAN+rVV10 single point, 12 runs: from 11 s (61 atoms, 30 k-points) to 71 s (183 atoms, 6 k-points, cell with vacuum) on 16 vCPUs, summing to 5.9 min.", "r²SCAN+rVV10 single point with band energies, 4 runs: from 18 s (61 atoms, 3×3×3 k-mesh, bands at 1 k-point) to 2.7 min (183 atoms, 9 k-points, bands at 20 k-points, cell with vacuum) on 16 vCPUs (Intel Xeon), summing to 7.8 min.", "HSE06 single point with band energies (61 atoms, 3×3×3 k-mesh, bands at 4 k-points): 45 s on 32 vCPUs (Intel Xeon).", "HSE06 single point, 3 runs (122 atoms, 4 k-points, cell with vacuum): 55 s to 3.7 min each on 16 vCPUs, summing to 6.9 min.", "Together these used 19 vCPU-hours.", "These runs were for 3 cuts of its faces together."]}}